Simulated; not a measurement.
{"formula": "Na2AgOsCl8", "space_group": "P2/m", "property": "Mössbauer parameters", "of": {"nucleus": "189Os"}, "method": {"name": "r²SCAN+rVV10", "program": "dft", "known_error": "These runs use the DFT code's usual PAW data, as the ground state did."}, "notes": ["The parameters are for atoms at rest. Velocities are for the γ ray of 36.2 keV. The coupling is eQVzz, for the ground level's tabulated quadrupole moment Q of +860 mb (Stone, IAEA, INDC(NDS)-0833, 2021).", "The hyperfine field rests on the calculated magnetic order, leaves out its orbital and dipolar parts, which can be as large, and isn't given as a value. It has hardly been tested at this nucleus, and may be several times off.", "The isomer shift is against a source of ¹⁸⁹Ir, from the density at the nucleus by a straight line that is fitted to the measured shifts of 5 sites. So few sites, none of them in an alloy, make the known error itself unsure, and three of them are complex ions, which we calculated in salts of our own choice. We haven't compared this nucleus's calculated couplings with measured ones.", "Spin–orbit coupling is left out, which can move the gradients at and beside Os. In our tests it moved some heavy elements' by next to nothing, and Bi's in Bi₂Se₃ by over half.", "The gradients are those of the magnetic state, whose order, uneven filling of the orbitals or slight distortion can give a site a gradient or an asymmetry that the structure's symmetry forbids.", "The gradient at Os depends on how its open d shell is filled, which spin–orbit coupling, left out here, can change. In our tests on four salts of Fe with nearly degenerate d orbitals, the splittings were mostly 1.6 to 3 times too large.", "The remaining notes are on the crystal's structure and ground state.", "The ground state's two gaps alone don't show whether spin–orbit coupling has inverted the bands.", "Without a U, the gap in r²SCAN+rVV10 of a compound with moments on an open d shell can be several times too narrow.", "The magnetic orders were compared without spin–orbit coupling, which is strong on Os, and can change which is lowest.", "r²SCAN+rVV10 can choose the wrong magnetic order, or give one to a crystal that really has none."], "structure": {"cell": {"a": 5.791, "b": 8.15, "c": 6.169, "beta": 93.08}, "sites": [["Na", "2i", 0, 0.2432, 0], ["Ag", "1g", 0.5, 0, 0.5], ["Os", "1h", 0.5, 0.5, 0.5], ["Cl", "2m", 0.2393, 0, 0.1858], ["Cl", "2n", 0.2678, 0.5, 0.1813], ["Cl", "4o", 0.2755, 0.2949, 0.6392]], "relaxed_in": "r²SCAN+rVV10", "starting_structure": "a calculated one from the Alexandria database"}, "values": {"sites": {"Os": {"isomer_shift_mm_per_s": 0.56, "quadrupole_coupling_mm_per_s": 14.27, "Vzz_1e21_V_per_m2": 20.0, "asymmetry": 0.05, "Vzz_axis": "towards a neighbouring Cl", "contact_hyperfine_field_T": null}}}, "ground_state": {"method": "r²SCAN+rVV10", "program": "dft", "energy_above_hull_meV_per_atom": 52, "magnetic_order": "antiferromagnetic"}, "notes_on_the_results": {"notes": ["At Os the calculation gives a contact hyperfine field of size 61.0 T.", "By Löwdin's projections in the DFT code, Os's d orbitals hold 6.25 electrons, and dxy + dx²−y² − (dxz + dyz)/2 − dz² is +0.28, with z along the axis of Vzz. These counts move charge from anions to cations, so they compare only between sites with like neighbours, and to about 0.03 electron. A positive imbalance makes Vzz more positive, but uneven p orbitals, which aren't counted, often outweigh it."]}, "run_times": {"this_property": ["r²SCAN+rVV10 single point with electric field gradients (24 atoms, 144 k-points, spin-polarised): 65 s on 16 vCPUs (Intel Xeon).", "r²SCAN+rVV10 single point (24 atoms, 144 k-points, spin-polarised): 1.7 min on 16 vCPUs (Intel Xeon).", "Together these used 45 vCPU-minutes."]}}